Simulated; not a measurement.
{"formula": "SiC", "crystal": "3C-SiC", "space_group": "F-43m", "property": "how much a point defect lowers the lattice thermal conductivity", "of": {"defect": "Ge on Si's site", "site": "4a (0, 0, 0)", "charge": 0, "unpaired_electrons": 0, "guest's_distance_from_that_site_in_r²SCAN_Å": 0.0, "masses_amu": {"Ge": 72.6, "Si": 28.1}, "1e20_per_cm3_as_percent_of_the_atoms": 0.1}, "series": ["Defects on Si's site in 3C-SiC, at a charge of 0, as scatterers of heat", "Ge on Si's site in 3C-SiC, at each charge, as a scatterer of heat", "Ge on Si's site in different crystals, at a charge of 0, as a scatterer of heat"], "method": {"programs": "VASP 6.6.1 for the forces, phono3py 4.13 for three-phonon scattering and the Boltzmann equation, FourPhonon 1.3 for four-phonon scattering, and our own scripts for the sum over the three lowest branches, isotope scattering (by Tamura's formula), relaxations, force constants and T-matrix", "steps": ["The defect's spin and starting structure were taken from a separate search of ours in VASP, among several structures. By that search's energies in r²SCAN, set against HSE06's band edges, this is its stable charge for Fermi levels from 0 to 2.23 eV above the valence-band top, in a gap of 2.23 eV.", "It was relaxed in r²SCAN in supercells of 64 and 216 sites, and from r²SCAN's structure in HSE06 and in PBEsol in 64, each at that method's own lattice constants. Since one k-point can distort a defect in the small supercell, r²SCAN relaxed it there with 4 symmetric ones, and the force that one alone then leaves was taken out of the other two methods' relaxations. Its distances and stretching constants are given for the large supercell in r²SCAN, and for the small one in the other two.", "In each of those, force constants were calculated for the guest and its first neighbours, and for any far-moved or spin-bearing atoms and their neighbours, by moves of ±0.02 Å, with symmetry used for equivalent atoms. In r²SCAN's small supercell that was done for the nearest 17 atoms, out to about the second neighbours, and every method takes the outer ones' part from there. HSE06 and PBEsol take the change from the small supercell to the large one from r²SCAN. Further out, to about 8 Å, the change in the force constants comes from the defect's strain and the pure crystal's third-order constants.", "Each phonon's rate of scattering is the T-matrix's, which holds to all orders for one defect in an endless crystal (after Mingo and others, 2010). It's averaged over the defect's orientations, multiplied by the concentration, and added to the phonon's other rates. A rate that is given for a frequency is a weighted mean over the phonons within about 12% of it, each scaled to it as the fourth power (or within about 20% and as the square, for the pure crystal's). So near a sharp resonance it can be far from the rate at that very frequency. Mass and bonds interfere, so their separate parts don't add up to the whole. A resonance here is a frequency at which one scattering channel's phase shift rises through an odd multiple of π/2, where that channel scatters as strongly as it can. It may be sharp or very broad, and is counted only if the shift goes on by at least 0.1π before it falls back. The shifts are found with the crystal's spectrum smoothed over about 0.2% of its highest frequency, so a resonance that needs a sharper feature of that spectrum, such as a flat band's edge, isn't counted. In 200 tests on coarser grids of frequencies and wavevectors, 96% gave the same result within 3%. In the others the lowest resonance moved by up to 60%, or was found on only one grid.", "The pure crystal was relaxed in each method, at 0 K and with no thermal expansion. HSE06's was relaxed in r²SCAN with the hybrid's change in the forces and stress added, as found in a supercell of 64 atoms.", "Its harmonic force constants come from moving each atom by ±0.02 Å, in r²SCAN in a supercell of 216 atoms. HSE06's and PBEsol's are those, plus the method's own difference from r²SCAN in 64 atoms. Each supercell has one k-point, away from Γ, and a cutoff of 420 eV. The dipoles' long-range part has VASP's Born charges in PBEsol, and the electronic permittivity in r²SCAN from our DFT code. It's multiplied by 1.02 in HSE06 and 0.92 in PBEsol, as fitted to their distant force constants.", "Its third- and fourth-order constants were fitted to the forces in small, randomly shaken supercells, in r²SCAN and in PBEsol. HSE06 has no fit of its own. It takes r²SCAN's, with the third order multiplied by 1.02, the ratio of the two methods' cubic forces in one shaken supercell.", "The conductivity is the lattice's alone, with three-phonon, four-phonon and natural isotope scattering, and is a mean over directions unless one is named. Relaxation times were summed over a mesh of 29,791 wavevectors, except in the three lowest branches, which our own script summed over 6,000 distinct ones that crowd towards Γ. There the three- and four-phonon rates are interpolated, with the three-phonon ones near Γ calculated on meshes two and four times as fine. For longer waves than were calculated, both are taken to fall as the square of the frequency. What the full solution of the Boltzmann equation adds to the relaxation times' result was taken from a mesh of 9,261 wavevectors, and the tunnelling between branches was added."], "known_error": "This method missed our pass mark against measurements at 300 K. For 11 impurities that give few free carriers, r²SCAN's added thermal resistivity is typically off by a factor of 1.6, either way, where the mark was 1.5. The worst three are off by 2.5 to 3, and the conductivity itself typically by 22%. Of 21 pairs of their samples that differ clearly, 15 are in the right order. A twelfth impurity gave no result. The change in the force constants is cut off beyond the nearest atoms, in every method alike. Against r²SCAN's own forces for a frozen sound wave, on ten dopants, that put the bonds' part of the scattering off by about 10% in the middle of the acoustic band, and by a typical factor of 1.5 (2.7 at worst) at the lowest frequencies tested, either way. Against published calculations of 12 defects, r²SCAN's added resistivity is within 40% for nine. For three shallow dopants it's about two to four times smaller than theirs, which we haven't explained."}, "results": {"r²SCAN": {"mean_conductivity_at_300_K_W_per_m_K": {"pure": 477, "1e17 per cm³": 476, "1e18 per cm³": 465, "1e19 per cm³": 397, "1e20 per cm³": 239, "1e21 per cm³": 98.1}, "defects_per_cm3_that_lower_it_by": {"a tenth": 4.9e+18, "half": 1e+20}, "with_1e20_defects_per_cm3": {"fall_at_300_K_percent": 50, "added_thermal_resistivity_at_300_K_m_K_per_kW": 2.1, "conductivity_at_300_K_with_part_of_the_scattering_W_per_m_K": {"the change of mass alone": 244, "the change of the bonds alone": 451}, "other_conductivities_W_per_m_K": {"at 200 K": {"pure": 921, "with_defects": 362}, "at 400 K": {"pure": 317, "with_defects": 182}, "at 600 K": {"pure": 190, "with_defects": 126}, "with boundaries that limit free paths to 20 nm, at 300 K": {"pure": 37.9, "with_defects": 31.3}, "with boundaries that limit free paths to 100 nm, at 300 K": {"pure": 115, "with_defects": 70.8}, "with boundaries that limit free paths to 1000 nm, at 300 K": {"pure": 282, "with_defects": 126}}, "below_which_half_of_the_heat_is_carried_by_relaxation_times_at_300_K": {"frequency_THz": {"pure": 5.7}, "free_path_nm": {"pure": 470}}, "mean_scattering_rates_of_phonons_at_300_K_per_ns": {"2 THz": {"by_the_defects": 0.2, "by_their_mass_alone": 0.19, "by_their_bonds_alone": 0.0015, "in_the_pure_crystal": 1.9}, "3 THz": {"by_the_defects": 1.4, "by_their_mass_alone": 1.2, "by_their_bonds_alone": 0.01, "in_the_pure_crystal": 9.2}, "4 THz": {"by_the_defects": 7.1, "by_their_mass_alone": 5.6, "by_their_bonds_alone": 0.048, "in_the_pure_crystal": 8.1}, "6 THz": {"by_the_defects": 180, "by_their_mass_alone": 100, "by_their_bonds_alone": 0.53, "in_the_pure_crystal": 25}, "8 THz": {"by_the_defects": 110, "by_their_mass_alone": 120, "by_their_bonds_alone": 4.7, "in_the_pure_crystal": 28}, "12 THz": {"by_the_defects": 51, "by_their_mass_alone": 50, "by_their_bonds_alone": 5.9, "in_the_pure_crystal": 100}}}, "lowest_resonance": {"frequency_THz": 6.8}, "the_guest's_neighbours": [{"to": "4 C", "distance_Å": 1.96, "stretching_constant_eV_per_Å2": 10.6}], "Si's_neighbours_in_the_pure_crystal": [{"to": "4 C", "distance_Å": 1.89, "stretching_constant_eV_per_Å2": 10.0}], "principal_stiffnesses_against_moving_that_atom_alone_eV_per_Å2": {"Ge": [25.4, 25.4, 25.4], "Si in the pure crystal": [26.3, 26.3, 26.3]}}, "HSE06": {"mean_conductivity_at_300_K_W_per_m_K": {"pure": 517, "1e17 per cm³": 516, "1e18 per cm³": 503, "1e19 per cm³": 426, "1e20 per cm³": 250, "1e21 per cm³": 101}, "defects_per_cm3_that_lower_it_by": {"a tenth": 4.6e+18, "half": 9e+19}, "with_1e20_defects_per_cm3": {"fall_at_300_K_percent": 52, "added_thermal_resistivity_at_300_K_m_K_per_kW": 2.1, "conductivity_at_300_K_with_part_of_the_scattering_W_per_m_K": {"the change of mass alone": 256, "the change of the bonds alone": 488}, "other_conductivities_W_per_m_K": {"at 200 K": {"pure": 986, "with_defects": 374}, "at 400 K": {"pure": 344, "with_defects": 192}, "at 600 K": {"pure": 207, "with_defects": 134}, "with boundaries that limit free paths to 20 nm, at 300 K": {"pure": 39.1, "with_defects": 32.2}, "with boundaries that limit free paths to 100 nm, at 300 K": {"pure": 121, "with_defects": 73.9}, "with boundaries that limit free paths to 1000 nm, at 300 K": {"pure": 305, "with_defects": 133}}, "below_which_half_of_the_heat_is_carried_by_relaxation_times_at_300_K": {"frequency_THz": {"pure": 5.8}, "free_path_nm": {"pure": 510}}, "mean_scattering_rates_of_phonons_at_300_K_per_ns": {"2 THz": {"by_the_defects": 0.2, "by_their_mass_alone": 0.19, "by_their_bonds_alone": 0.0014, "in_the_pure_crystal": 1.9}, "3 THz": {"by_the_defects": 1.4, "by_their_mass_alone": 1.2, "by_their_bonds_alone": 0.0097, "in_the_pure_crystal": 8.5}, "4 THz": {"by_the_defects": 7.1, "by_their_mass_alone": 5.6, "by_their_bonds_alone": 0.047, "in_the_pure_crystal": 7.4}, "6 THz": {"by_the_defects": 170, "by_their_mass_alone": 100, "by_their_bonds_alone": 0.52, "in_the_pure_crystal": 22}, "8 THz": {"by_the_defects": 110, "by_their_mass_alone": 120, "by_their_bonds_alone": 4.5, "in_the_pure_crystal": 28}, "12 THz": {"by_the_defects": 51, "by_their_mass_alone": 50, "by_their_bonds_alone": 5.6, "in_the_pure_crystal": 91}}}, "lowest_resonance": {"frequency_THz": 6.8}, "the_guest's_neighbours": [{"to": "4 C", "distance_Å": 1.95, "stretching_constant_eV_per_Å2": 11.2}], "Si's_neighbours_in_the_pure_crystal": [{"to": "4 C", "distance_Å": 1.88, "stretching_constant_eV_per_Å2": 10.5}], "principal_stiffnesses_against_moving_that_atom_alone_eV_per_Å2": {"Ge": [26.0, 26.0, 26.0], "Si in the pure crystal": [27.0, 27.0, 27.0]}}, "PBEsol": {"mean_conductivity_at_300_K_W_per_m_K": {"pure": 463, "1e17 per cm³": 461, "1e18 per cm³": 451, "1e19 per cm³": 384, "1e20 per cm³": 226, "1e21 per cm³": 91.1}, "defects_per_cm3_that_lower_it_by": {"a tenth": 4.8e+18, "half": 9.3e+19}, "with_1e20_defects_per_cm3": {"fall_at_300_K_percent": 51, "added_thermal_resistivity_at_300_K_m_K_per_kW": 2.3, "conductivity_at_300_K_with_part_of_the_scattering_W_per_m_K": {"the change of mass alone": 233, "the change of the bonds alone": 436}, "other_conductivities_W_per_m_K": {"at 200 K": {"pure": 892, "with_defects": 342}, "at 400 K": {"pure": 306, "with_defects": 172}, "at 600 K": {"pure": 182, "with_defects": 119}, "with boundaries that limit free paths to 20 nm, at 300 K": {"pure": 37.5, "with_defects": 31.0}, "with boundaries that limit free paths to 100 nm, at 300 K": {"pure": 113, "with_defects": 70.2}, "with boundaries that limit free paths to 1000 nm, at 300 K": {"pure": 279, "with_defects": 125}}, "below_which_half_of_the_heat_is_carried_by_relaxation_times_at_300_K": {"frequency_THz": {"pure": 5.5}, "free_path_nm": {"pure": 510}}, "mean_scattering_rates_of_phonons_at_300_K_per_ns": {"2 THz": {"by_the_defects": 0.24, "by_their_mass_alone": 0.22, "by_their_bonds_alone": 0.0019, "in_the_pure_crystal": 2.6}, "3 THz": {"by_the_defects": 1.7, "by_their_mass_alone": 1.5, "by_their_bonds_alone": 0.014, "in_the_pure_crystal": 8.7}, "4 THz": {"by_the_defects": 9.5, "by_their_mass_alone": 7.1, "by_their_bonds_alone": 0.068, "in_the_pure_crystal": 7.2}, "6 THz": {"by_the_defects": 210, "by_their_mass_alone": 140, "by_their_bonds_alone": 0.81, "in_the_pure_crystal": 25}, "8 THz": {"by_the_defects": 89, "by_their_mass_alone": 94, "by_their_bonds_alone": 6.6, "in_the_pure_crystal": 32}, "12 THz": {"by_the_defects": 50, "by_their_mass_alone": 49, "by_their_bonds_alone": 3.6, "in_the_pure_crystal": 100}}}, "lowest_resonance": {"frequency_THz": 6.4}, "the_guest's_neighbours": [{"to": "4 C", "distance_Å": 1.96, "stretching_constant_eV_per_Å2": 10.5}], "Si's_neighbours_in_the_pure_crystal": [{"to": "4 C", "distance_Å": 1.89, "stretching_constant_eV_per_Å2": 10.1}], "principal_stiffnesses_against_moving_that_atom_alone_eV_per_Å2": {"Ge": [24.0, 24.0, 24.0], "Si in the pure crystal": [25.2, 25.2, 25.2]}}}, "agreement": "At 300 K, 1e20 of these defects per cm³ lower the mean conductivity by 50% in r²SCAN, 52% in HSE06 and 51% in PBEsol. So the methods agree closely on the added resistivity, whose largest value is 1.10 times the smallest. Beside that of the Si that it replaces, the guest's mean stiffness is 3% lower in r²SCAN, 4% lower in HSE06 and 5% lower in PBEsol. In every method the change of mass alone scatters more than that of the bonds. The lowest resonance is at 6.8 THz in r²SCAN, 6.8 THz in HSE06 and 6.4 THz in PBEsol.", "structure": {"host": {"cell_in_Å": {"r²SCAN": {"a": 4.354}, "HSE06": {"a": 4.344}, "PBEsol": {"a": 4.358}}, "sites_in_r²SCAN": [["Si", "4a", 0.0, 0.0, 0.0], ["C", "4c", 0.25, 0.25, 0.25]], "starting_structure": "a measured one from the Crystallography Open Database"}, "the_guest's_place_in_r²SCAN_as_fractions_of_the_cell": [0.0, 0.0, 0.0], "nearby_atoms_in_r²SCAN_in_Å_from_the_guest_with_x_along_a_and_y_in_the_plane_of_a_and_b": [["Ge", 0.0, 0.0, 0.0], ["C", 1.13, 1.13, 1.13], ["C", -1.13, -1.13, 1.13], ["C", -1.13, 1.13, -1.13], ["C", 1.13, -1.13, -1.13], ["Si", 2.19, 2.19, 0.0], ["Si", -2.19, -2.19, 0.0], ["Si", -2.19, 0.0, -2.19], ["Si", 0.0, 2.19, -2.19], ["Si", 2.19, 0.0, 2.19], ["Si", 0.0, -2.19, 2.19], ["Si", 2.19, -2.19, 0.0], ["Si", 0.0, -2.19, -2.19], ["Si", 2.19, 0.0, -2.19], ["Si", -2.19, 2.19, 0.0], ["Si", -2.19, 0.0, 2.19], ["Si", 0.0, 2.19, 2.19]]}, "notes": {"on all the methods": ["These values are for this defect alone, spread at random, with no clusters or precipitates. The higher concentrations may be far more than the crystal can dissolve.", "Spin–orbit coupling is left out.", "In r²SCAN, the added resistivity at 1e20 per cm³ changes by 4.6% without the finest mesh of wavevectors, by relaxation times, and by under 0.1% if the second neighbours' own force constants come from the strain alone.", "The pure crystal's own force constants and scattering rates were calculated once beforehand, in 93 core-hours, which the runs below leave out."]}, "run_times": ["r²SCAN relaxation in VASP, 2 runs (64 to 216 atoms): 195 to 436 s each on 32 vCPUs (AMD EPYC, Intel Xeon).", "r²SCAN relaxation in VASP (64 atoms): 46 s on 16 vCPUs (AMD EPYC).", "r²SCAN force constants in VASP (64 atoms): 404 s on 16 vCPUs (Intel Xeon).", "the change in the force constants, and the supercell's stability, 4 runs: 1 to 2 s each on 4 vCPUs (Intel Xeon).", "r²SCAN force constants in VASP, 2 runs (216 atoms): 820 to 925 s each on 32 vCPUs (AMD EPYC, Intel Xeon).", "the T-matrix, and the Boltzmann equation in phono3py, 3 runs: 301 to 374 s each on 16 vCPUs (AMD EPYC, Intel Xeon).", "the scattering's phase shifts, for any resonances, 3 runs: 72 to 94 s each on 16 vCPUs (AMD EPYC, Intel Xeon).", "HSE06 relaxation in VASP (64 atoms): 138 s on 16 vCPUs (Intel Xeon).", "HSE06 force constants in VASP (64 atoms): 629 s on 16 vCPUs (AMD EPYC).", "PBEsol relaxation in VASP (64 atoms): 22 s on 16 vCPUs (Intel Xeon).", "PBEsol force constants in VASP (64 atoms): 119 s on 16 vCPUs (AMD EPYC)."]}